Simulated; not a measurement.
{"formula": "Mg2HgSe3", "space_group": "Cc", "property": "large polarons", "method": {"name": "r²SCAN+rVV10, by Fröhlich's model and Feynman's solution of it, from the band masses, the Born charges and the vibrations at Γ, with the response to a field in r²SCAN", "program": "dft", "known_error": "In our tests on six simple semiconductors and halides, the electrons' coupling lay within 20% of the value that follows from measurements in five (listed by Devreese, arXiv:cond-mat/0004497) and was half of it in CuCl (whose measured phonon we took from memory), and holes, edges of d or f bands and compounds of Pb, Bi or Po weren't tested."}, "notes": ["Spin–orbit coupling is left out. Where the edge is made of the p, d or f levels of Hg or Se, it can change a mass severalfold, and the other values change with the mass.", "Masses are in electron masses, at the polar phonons' energy from each band edge, and α is the Fröhlich coupling. The model leaves out short-range forces, which can trap a carrier whatever its α.", "The remaining notes are on the crystal's structure and ground state.", "The gap in r²SCAN+rVV10 is typically 20 to 30% too narrow, by our tests."], "caution": "Some of these results are doubtful; see the notes after them.", "structure": {"cell": {"a": 7.337, "b": 12.709, "c": 7.361, "beta": 109.6}, "sites": [["Mg", "4a", 0, 0.0821, 0], ["Mg", "4a", 0.0043, 0.2491, 0.5003], ["Hg", "4a", 0.0036, 0.4137, -0.0001], ["Se", "4a", 0.3707, 0.0876, 0.116], ["Se", "4a", 0.3745, 0.2571, 0.6309], ["Se", "4a", 0.3896, 0.4161, 0.1309]], "relaxed_in": "r²SCAN+rVV10", "starting_structure": "a calculated one from the Alexandria database"}, "values": {"electron_frohlich_coupling": null, "electron_polaron_binding_meV": null, "electron_polaron_mass_m_e": null, "hole_frohlich_coupling": null, "hole_polaron_binding_meV": null, "hole_polaron_mass_m_e": null, "mean_longitudinal_polar_phonon_meV": null}, "ground_state": {"method": "r²SCAN+rVV10", "program": "dft", "energy_above_hull_meV_per_atom": 33, "magnetic_order": "none"}, "notes_on_the_results": {"notes": ["A polar vibration is so soft that the coupling depends on small errors in the forces. The lowest polar one lies at 27 cm⁻¹, and its kinetic energy is 75% Hg and 22% Se. Adding (2.5 meV)² to the square of each vibration's energy changes the coupling by more than our limit of 8%.", "ε∞ is 5.60 and ε₀ is 10.0, and 1/ε∞ − 1/ε₀, as a mean over directions, is 0.0784. The longitudinal polar modes that screen most lie between 6 and 40 meV. One mean stands for them only roughly. Of all this, only ε∞ counts as a value.", "Electrons, at Γ: the conductivity mass is 0.18, and α uses ⟨√m⟩² = 0.18. Summed over the polar modes, α is 0.89, and with a mean phonon of 22 meV the length √(ħ/2mω) is 31.2 Å. The polaron is bound by 19.7 meV, and its mass is 0.21. None of these numbers for the electrons counts as a value, since they rest on that soft vibration.", "Holes, at Γ: the conductivity mass is 0.67, and α uses ⟨√m⟩² = 0.97, over 2 bands. Summed over the polar modes, α is 2.04, and with a mean phonon of 22 meV the length √(ħ/2mω) is 13.3 Å. The polaron is bound by 46.8 meV, and its mass is 1.5. With the band's anisotropy, the coupling is taken to add to the polaron's mass as α = 3.69 would in a round band. The bands' mixing, which is left out, would make the polaron heavier. By direction and band, the masses run from about 0.16 to 4.3 or more, so one mass stands for them only roughly. None of these numbers for the holes counts as a value, since they rest on that soft vibration."]}, "run_times": {"this_property": ["r²SCAN+rVV10 finite-difference Γ-point phonons with their ground state (12 atoms, 60 k-points): 3.4 min on 16 vCPUs (AMD EPYC).", "r²SCAN DFPT permittivity and Born charges with their ground state (12 atoms, 60 k-points, 60-point k-mesh for the density and further k-points of its own for the field's response): 81 s on 16 vCPUs (AMD EPYC).", "r²SCAN+rVV10 single point with band energies (12 atoms, 3×3×3 k-mesh, bands at 105 k-points): 12 s on 16 vCPUs (AMD EPYC).", "r²SCAN+rVV10 single point with band energies, 3 runs (12 atoms, 3×3×3 k-mesh): from 16 s (bands at 5 k-points) to 46 s (bands at 8 k-points) on 4 vCPUs, summing to 78 s.", "Together these used 84 vCPU-minutes."]}}